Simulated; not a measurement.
{"formula": "Ti5As2S", "space_group": "Pbam", "property": "plasma frequency and Fermi velocity", "method": {"name": "r²SCAN", "program": "The DFT code and BoltzTraP2 26.3.1", "known_error": "In our tests on 28 metals, its plasma frequencies missed the measured ones by 13% in the median and were mostly too high, most of all in the magnets Fe and FeSn, at 1.7 and 2.6 times the measured."}, "notes": ["BoltzTraP2 interpolated the bands from 1015 irreducible k-points. The sums over the Fermi surface are at 300 K, without spin–orbit coupling. The plasma frequency is Drude's, unscreened. All electrons are taken to have one mean free path λ, which isn't calculated. Correlations that make electrons heavier are left out."], "structure": {"cell": {"a": 6.884, "b": 10.111, "c": 3.584}, "sites": [["Ti", "2a", 0, 0, 0], ["Ti", "4g", 0.1526, 0.2968, 0], ["Ti", "4h", 0.2053, 0.5738, 0.5], ["As", "4h", 0.0743, 0.8235, 0.5], ["S", "2c", 0, 0.5, 0]], "relaxed_in": "r²SCAN", "starting_structure": "a calculated one from the Alexandria database"}, "values": {"plasma_frequency_eV": 2.42, "rms_fermi_velocity_1e5_m_per_s": 2.91, "resistivity_times_mean_free_path_1e-16_ohm_m2": 25.4, "lowest_plasma_frequency_eV": 2.22, "highest_plasma_frequency_eV": 2.57, "resistivity_times_mean_free_path_along_best_axis_1e-16_ohm_m2": 22.4, "resistivity_times_mean_free_path_along_worst_axis_1e-16_ohm_m2": 27.7}, "ground_state": {"method": "r²SCAN", "program": "dft", "energy_above_hull_meV_per_atom": 37, "magnetic_order": "none"}, "notes_on_the_results": {"notes": ["The plasma frequency is 2.57 eV along a, 2.45 along c and 2.22 along b, with a root mean square of 2.42. On their own k-mesh, these sums have 0.41 states per eV and atom at the Fermi level.", "The resistivity times λ is 22.4 × 10⁻¹⁶ Ω m² along a, 26.7 along c and 27.7 along b, with a harmonic mean of 25.4."]}, "run_times": {"this_property": ["r²SCAN single point with band energies, 7 runs (16 atoms, 180 k-points): from 13 s (bands at 66 k-points) to 43 s (bands at 1,015 k-points) on 16 vCPUs (AMD EPYC), summing to 3.0 min.", "BoltzTraP2, band interpolation and Boltzmann transport, 4 runs (16 atoms): from 3 s (10 bands, 66 irreducible k-points) to 6 s (12 bands, 1,015 irreducible k-points) on 4 vCPUs (Intel Xeon), summing to 15 s.", "Together these used 49 vCPU-minutes."]}}